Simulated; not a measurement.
{"formula": "MgFe4Ge6", "space_group": "I-42m", "property": "altermagnetism and spin splitting", "method": {"name": "r²SCAN", "program": "dft", "known_error": "Its classing of a given order agreed with a second analysis for all 137 antiferromagnets in our tests, so it is as sure as the calculated order and structure."}, "notes": ["In the calculated order, spins are parallel out to 2.88 Å, and opposed in all of the Fe–Fe pairs at 4.34 Å and in half at 4.43 Å. The real crystal's pattern can be another.", "The remaining notes are on the crystal's structure and ground state.", "r²SCAN puts the magnetic metals Cr, Fe and Co too low in energy beside many of their compounds, so one that has been made can seem unstable, most of all where that element is among its competing phases.", "r²SCAN can give a metal moments that are too large, or that the real one lacks, and can choose the wrong order."], "caution": "The crystal's structure or ground state is in some doubt; see the notes after the results.", "structure": {"cell": {"a": 6.137, "c": 8.912}, "sites": [["Mg", "2a", 0, 0, 0], ["Fe", "8i", 0.1659, 0.1659, 0.4198], ["Ge", "4c", 0, 0.5, 0], ["Ge", "8i", 0.1755, 0.1755, 0.7107]], "relaxed_in": "r²SCAN", "starting_structure": "a guess, made by putting other elements into another crystal's structure, and relaxing or resizing it with learned potentials"}, "values": {"is_altermagnet": false, "largest_spin_moment_within_a_sphere_μB": 1.58, "best_other_order_less_best_altermagnet_meV_per_magnetic_atom": -39}, "ground_state": {"method": "r²SCAN", "program": "dft", "energy_above_hull_meV_per_atom": 138, "magnetic_order": "antiferromagnetic"}, "notes_on_the_results": {"notes": ["It isn't an altermagnet, since a translation takes one spin's atoms to the other's, which makes the two spins' bands the same at every k-point. Of the orders that were searched, the best altermagnet lies 39 meV per Fe higher. That compares the best order of each sort on the structure and k-points of the search's rougher runs, and so leaves out what each gains by relaxing.", "The remaining notes are on the crystal's structure and ground state.", "In its magnetic order, a distortion strains the crystal by up to 0.4% and shifts atoms by up to 0.02 Å, which is averaged out in the structure that is given."]}}